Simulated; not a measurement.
{"formula": "RbSb2(PO4)(SO4)2", "space_group": "P-1", "property": "surface energy and band edges", "of": {"face": "(0 0 1)", "termination": "half a plane of O, with S at 1.43 Å, 2 O at 1.92 Å, half a plane of O at 2.08 Å and Rb at 2.93 Å beneath it as cut"}, "method": {"name": "r²SCAN on a slab, with HSE06 for the band edges that are marked so", "program": "dft", "known_error": "In our tests on ten faces, ionisation energies were on average 0.4 eV off in HSE06 and 0.8 in r²SCAN, and up to 1.1 and 1.7 too low (MgO), and seven faces' affinities 0.3 and 0.4 eV off on average, and up to 0.9 and 1.2; the surface energy is untested."}, "notes": ["The cut isn't flat, but goes round some atoms.", "The cut breaks 19.3 Rb–O (2.89 to 3.28 Å) bonds per nm², for the two new faces together.", "The slab is bare and stoichiometric. A learned potential (PET-OMat) chose its cut and starting positions, from which r²SCAN relaxed it, with its middle held. A reconstruction may have been missed.", "The values leave out spin–orbit coupling.", "The remaining notes are on the crystal's structure and ground state.", "The gap in r²SCAN is typically 20 to 30% too narrow, by our tests."], "structure": {"cell": {"a": 5.193, "b": 7.995, "c": 12.93, "alpha": 82.2, "beta": 87.72, "gamma": 86.86}, "sites": [["Rb", "2i", 0.2247, 0.3336, 0.1461], ["Sb", "2i", 0.2798, 0.2352, 0.4627], ["Sb", "2i", 0.3072, 0.1939, 0.8244], ["P", "2i", 0.2338, 0.5332, 0.6397], ["S", "2i", 0.2086, 0.8882, 0.3444], ["S", "2i", 0.2409, 0.7887, 0.0292], ["O", "2i", 0.0035, 0.6983, 0.0701], ["O", "2i", 0.0126, 0.3503, 0.3633], ["O", "2i", 0.0652, 0.1066, 0.6824], ["O", "2i", 0.2123, 0.4244, 0.7474], ["O", "2i", 0.2298, 0.83, 0.4573], ["O", "2i", 0.2439, 0.954, 0.0646], ["O", "2i", 0.2493, 0.435, 0.5469], ["O", "2i", 0.266, 0.788, 0.9172], ["O", "2i", 0.3191, 0.0556, 0.317], ["O", "2i", 0.3577, 0.7637, 0.2849], ["O", "2i", 0.4685, 0.6783, 0.0795], ["O", "2i", 0.4745, 0.637, 0.6409]], "relaxed_in": "r²SCAN", "starting_structure": "a calculated one from the Materials Project", "slab": {"atoms": 72, "thickness_A": 25.6, "surface_cell": {"a": 5.19, "b": 7.99, "gamma": 86.9}}}, "values": {"surface_energy_J_per_m2": 0.32, "ionisation_energy_eV": 8.3, "electron_affinity_eV": 3.59, "ionisation_energy_hse06_eV": 8.96, "electron_affinity_hse06_eV": 3.37, "gap_at_face_eV": 4.72, "tensile_surface_stress_averaged_over_directions_N_per_m": 0.3, "outer_atoms_move_out_from_slab_middle_A": {"O": -0.05}}, "ground_state": {"method": "r²SCAN", "program": "dft", "energy_above_hull_meV_per_atom": 0, "magnetic_order": "none"}, "run_times": {"this_property": ["The learned potential PET-OMat, first guess at the structure, which DFT may not use (36 atoms): 20 s on 4 vCPUs (AMD EPYC).", "The learned potential PET-OMat, screening and relaxations of candidate slabs, 4 runs: from 2.8 min (at most 128 atoms, 1 face) to 26 min (at most 128 atoms, 13 faces) on 16 vCPUs, summing to 39 min.", "r²SCAN relaxation in a fixed cell, 6 runs (cell with vacuum): from 53 s (36 atoms, 12 k-points, 10 steps) to 3.3 min (108 atoms, 8 k-points, 9 steps) on 16 vCPUs (Intel Xeon), summing to 12 min.", "r²SCAN single point, 12 runs: from 14 s (36 atoms, 32 k-points) to 85 s (108 atoms, 8 k-points, cell with vacuum) on 16 vCPUs (Intel Xeon), summing to 6.9 min.", "r²SCAN single point with band energies, 4 runs: from 11 s (36 atoms, 18 k-points, bands at 1 k-point) to 3.9 min (108 atoms, 8 k-points, bands at 22 k-points, cell with vacuum) on 16 vCPUs (Intel Xeon), summing to 8.4 min.", "r²SCAN single point with band energies (36 atoms, 12 k-points, bands at 1 k-point): 20 s on 4 vCPUs (Intel Xeon).", "HSE06 single point with band energies (36 atoms, 12 k-points, bands at 4 k-points): 70 s on 16 vCPUs (Intel Xeon).", "HSE06 single point, 3 runs (cell with vacuum): from 73 s (36 atoms, 6 k-points) to 2.5 min (72 atoms, 3 k-points) on 16 vCPUs (Intel Xeon), summing to 5.2 min.", "Together these used 19 vCPU-hours.", "These runs were for 3 cuts of its faces together."]}}